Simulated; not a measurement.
{"formula": "La2MgCu2", "space_group": "P4/mbm", "property": "surface energy and work function", "of": {"face": "(1 0 0)", "termination": "half a plane of Mg, with Cu at 0.95 Å beneath it as cut"}, "method": {"name": "r²SCAN on a slab", "program": "dft", "known_error": "In our r²SCAN tests, work functions were 0.2 eV too low on average and up to 0.7 (37 faces of 16 crystals), and five elements' mean surface energies within 21% of measurement; compounds' are untested."}, "notes": ["The surface stress is rough: in our test on one face of a metal, it went from 0.8 to 1.9 N/m with the mesh and the thickness.", "The cut leaves half of one plane on each side, and a face that ends in a whole plane can have very different values.", "The slab is bare and stoichiometric. A learned potential (PET-OMat) chose its cut and starting positions, from which r²SCAN relaxed it. A reconstruction may have been missed, and no other thickness was tried."], "values": {"surface_energy_J_per_m2": 1.02, "work_function_eV": 3.29, "tensile_surface_stress_averaged_over_directions_N_per_m": 0.4, "outer_atoms_move_out_from_slab_middle_A": {"Mg": -0.29}}, "structure": {"cell": {"a": 7.984, "c": 3.87}, "sites": [["La", "4g", 0.1725, 0.6725, 0], ["Mg", "2b", 0, 0, 0.5], ["Cu", "4h", 0.3816, 0.8816, 0.5]], "relaxed_in": "r²SCAN", "starting_structure": "a measured one from the Crystallography Open Database", "slab": {"atoms": 40, "thickness_A": 16.0, "surface_cell": {"a": 3.87, "b": 15.97, "gamma": 90.0}}}, "ground_state": {"method": "r²SCAN", "program": "dft", "energy_above_hull_meV_per_atom": 0, "magnetic_order": "none"}, "notes_on_the_results": {"notes": ["The cut breaks 12.9 La–Cu (3.05 Å), 12.9 La–Mg (3.53 Å), 6.5 Mg–Cu (3.19 Å), 3.2 Cu–Cu (2.67 Å) and 3.2 La–La (3.89 Å) bonds per nm², for the two new faces together.", "Another cut of this face gives 1.03 J/m², as the mean of its two sides."]}, "run_times": {"this_property": ["The learned potential PET-OMat, first guess at the structure, which DFT may not use (10 atoms): 8 s on 4 vCPUs (Intel Xeon).", "The learned potential PET-OMat, screening and relaxations of candidate slabs, 3 runs (at most 112 atoms): from 32 s (1 face) to 2.1 min (10 faces) on 16 vCPUs, summing to 3.6 min.", "r²SCAN relaxation in a fixed cell, 5 runs (cell with vacuum): from 78 s (40 atoms, 20 k-points, 5 steps) to 1.7 min (40 atoms, 30 k-points, 5 steps) on 16 vCPUs (AMD EPYC), summing to 7.5 min.", "r²SCAN single point, 9 runs: from 22 s (10 atoms, 882 k-points) to 1.9 min (40 atoms, 56 k-points, cell with vacuum) on 16 vCPUs (AMD EPYC), summing to 8.8 min.", "Together these used 5.3 vCPU-hours.", "These runs were for 5 cuts of its faces together."]}}